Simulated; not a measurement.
{"formula": "ZrPd3", "space_group": "P6_3/mmc", "property": "relaxed structure and ground state", "method": {"name": "LDA", "program": "dft", "in_general": "The crystal is relaxed with density functional theory in a plane-wave PAW code, using LDA, the local density approximation, with spin. DFT starts from a learned potential's guess (PET-MAD or PET-OMat) where that lies near the starting structure, and from the starting structure too where the guess goes far. A few collinear magnetic orders are tried wherever a moment survives, and the relaxation keeps the starting symmetry unless such an order lowers it. All this is at 0 K, for perfectly ordered crystals, without zero-point energy, spin–orbit coupling, a Hubbard U or long-range dispersion forces.", "caveats": ["Its PAW files were made for PBE, and in tests two programs' LDA formation energies typically differed by 0.01 eV per atom, and by 0.02 in oxides."]}, "values": {"volume_Å3_per_atom": 15.25, "density_g_per_cm3": 11.17, "formation_energy_eV_per_atom": -0.885, "band_gap_eV": 0.0, "magnetic_order": "none"}, "structure": {"cell": {"a": 5.556, "c": 9.128}, "sites": [["Zr", "2a", 0, 0, 0], ["Zr", "2c", "1/3", "2/3", 0.25], ["Pd", "6g", 0.5, 0, 0], ["Pd", "6h", 0.8301, 0.6602, 0.25]], "relaxed_in": "LDA", "starting_structure": "a measured one from the Crystallography Open Database", "before_relaxation": {"space_group": "P6_3/mmc", "cell": {"a": 5.612, "c": 9.235}, "sites": [["Zr", "2a", 0, 0, 0], ["Zr", "2c", "1/3", "2/3", 0.25], ["Pd", "6g", 0.5, 0, 0], ["Pd", "6h", 0.833, 0.666, 0.25]]}}, "measured": ["Measured at an unlisted temperature: a = 5.612 Å and c = 9.235 Å (Transactions of the Metallurgical Society of AIME 215, 976, 1959; COD 1523504). The relaxed volume is 3.1% smaller. In the measured cell, the relaxed fractional coordinates put every atom within 0.03 Å of its measured place."], "notes_on_the_results": {"notes": ["Relaxed ZrPd₃: space group P6_3/mmc, 16 atoms in the primitive cell, 15.25 Å³ per atom, 11.17 g/cm³", "Neighbours: Zr1 has 12 Pd (6 at 2.78 and 6 at 2.81 Å) [cuboctahedron]. Zr2 has 12 Pd (6 at 2.78 and 6 at 2.79 Å) [anticuboctahedron]. Pd1 has 8 Pd at 2.78 Å and 4 Zr (2 at 2.78 and 2 at 2.79 Å) [cuboctahedron]. Pd2 has 8 Pd (2 at 2.72, 4 at 2.78 and 2 at 2.83 Å) and 4 Zr (2 at 2.78 and 2 at 2.81 Å) [anticuboctahedron]. The shortest Zr–Zr distance is 3.94 Å.", "Formation energy: −0.885 eV per atom, from ω-Zr (space group P6/mmm; LDA puts this form 15 meV per atom lower than hcp Zr) and fcc Pd (space group Fm-3m).", "Magnetism: no moments. No lower state came from starting with parallel spins.", "Band gap (LDA): none, so it is a metal. Its electrons could fill whole bands, but these overlap the next by at least 1.07 eV. The density of states at the Fermi level, averaged over about 0.1 eV, is 0.20 per eV per atom."]}, "run_times": {"this_calculation": ["LDA single point, 5 runs (16 atoms): from 10 s (48 k-points, spin-polarised) to 30 s (486 k-points) on 4 vCPUs (AMD EPYC), summing to 91 s.", "LDA relaxation (16 atoms, 196 k-points, 5 steps): 16 s on 4 vCPUs (AMD EPYC).", "LDA single point with band energies (16 atoms, 245 k-points, bands at 95 k-points): 8 s on 16 vCPUs (AMD EPYC).", "Together these used 9.3 vCPU-minutes."]}}